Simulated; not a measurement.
{"formula": "Ca2Rh3CuSn4", "space_group": "P-4m2", "property": "orbital make-up of the electronic states", "method": {"name": "r²SCAN, with Löwdin's projections of the states", "program": "our DFT code", "known_error": "In our tests on 61 crystals, our DFT code and VASP agreed within 0.05 eV on a centre and 1 point on a share nine times in ten, but another choice of orbitals often changes a share by 10 to 60% of itself, and typically moves a centre by 0.1 eV, or by 0.3 for an early metal's d and 0.7 for a metal's p."}, "notes": ["Our DFT code projects the states on free atoms' orbitals, made orthogonal by Löwdin's method, and our own script averages over energy, so counts and shares are approximate.", "A shell's centre is the mean energy of the middle 80% of its filled states, over all its element's atoms, and its marks are the means around their 10% and 90% points. Its count includes its share of the bonds, so a formally empty shell has one too.", "Energies are from the Fermi level, and states are counted down to −12 eV, or −17 for Sn 5s and Sn 5p. A shell may have gaps between its marks, so its centre is a mean and needn't be a level. Weight in a distant band can pull a mark far out, and the centre too.", "Densities of states are of both spins, and are converged to about 5%, except beside narrow peaks and in dips. Those at the Fermi level are averaged over about 0.1 eV, so beside a steep edge they take in its tail.", "The rest of the states lies in shells that aren't named, such as most elements' outer s, or in no orbital, as between the atoms. Most metals' empty p shells aren't projected on, so their neighbours' counts and shares take in part of that weight.", "The empty d shell of Ca is projected on for the shares, and not for the counts.", "The d shell of Ca is wide enough to take in part of the neighbours' states, so its weight at the Fermi level can be too high.", "These states are calculated without spin–orbit coupling, which would split Sn 5p."], "structure": {"cell": {"a": 4.507, "c": 10.541}, "sites": [["Ca", "2g", 0, 0.5, 0.2429], ["Rh", "1a", 0, 0, 0], ["Rh", "2g", 0, 0.5, 0.631], ["Cu", "1b", 0.5, 0.5, 0], ["Sn", "1c", 0.5, 0.5, 0.5], ["Sn", "1d", 0, 0, 0.5], ["Sn", "2g", 0, 0.5, 0.8758]], "relaxed_in": "r²SCAN", "starting_structure": "a calculated one from the Alexandria database"}, "values": {"filled_shells": {"Rh 4d": {"electrons_per_atom": 8.6, "centre_eV": -2.38, "lower_mark_eV": -4.1, "upper_mark_eV": -1.0}, "Cu 3d": {"electrons_per_atom": 9.8, "centre_eV": -3.29, "lower_mark_eV": -4.0, "upper_mark_eV": -2.5}, "Sn 5s": {"electrons_per_atom": 1.5, "centre_eV": -7.86, "lower_mark_eV": -9.5, "upper_mark_eV": -3.4}, "Sn 5p": {"electrons_per_atom": 2.9, "centre_eV": -3.08, "lower_mark_eV": -5.6, "upper_mark_eV": -0.6}}, "states_at_the_fermi_level_per_eV_per_atom": 0.54, "mean_states_per_eV_per_atom_in_ranges_from_the_fermi_level": {"−1.5 to 0 eV": 0.55, "−0.3 to 0 eV": 0.58, "0 to 0.3 eV": 0.56, "0 to 1.5 eV": 0.43}, "shares_at_the_fermi_level_percent": {"Sn 5p": 36, "Rh 4d": 35, "Ca 3d": 15, "Sn 5s": 4, "Cu 3d": 2, "the rest": 8}, "states_at_the_fermi_level_per_eV_per_atom_of_its_element": {"Ca 3d": 0.41, "Rh 4d": 0.63, "Cu 3d": 0.11, "Sn 5s": 0.053, "Sn 5p": 0.49}}, "ground_state": {"method": "r²SCAN", "program": "our DFT code", "energy_above_hull_meV_per_atom": 73, "magnetic_order": "none"}, "notes_on_the_results": {"notes": ["Within 1.5 eV of the Fermi level the density of states, per eV and atom and averaged over about 0.1 eV, is highest (0.60) at the lower end of that range. Within 1.5 eV of the Fermi level it is lowest (0.34) at +1.45 eV."]}, "run_times": {"this_property": ["Our DFT code, r²SCAN single point with density of states, 2 runs (10 atoms, 256 k-points, 1,575-point k-mesh for the density of states): 22 to 59 s each on 16 vCPUs.", "Of these, the runs added for the analysis of the shells (methods run: r²SCAN) used 16 vCPU-minutes.", "Of these, the runs added for the analysis of the Fermi level (methods run: r²SCAN) used 5.9 vCPU-minutes.", "A calculation may also rest on runs that weren't added for it."]}}